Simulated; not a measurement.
{"formula": "Rb4La3CeS8", "space_group": "R-3m", "property": "relaxed structure and formation energy", "method": {"name": "r²SCAN+rVV10", "program": "dft", "known_error": "On compounds with a large volume per atom in our tests, it missed measured formation enthalpies by 0.06 eV per atom and volumes by 1.7% on average. Its competing phases and elements may have used any of our builds. Put on one zero, their energies agreed within 0.13 meV per atom in nine of ten, but about one magnetic run in fifty ended in another state."}, "notes": ["A learned potential took the relaxation's first steps, and DFT finished it. No distortion of lower symmetry was looked for, except any that an order of spins or orbitals brings, so the crystal may be unstable against one.", "The hull is built from a list of measured and predicted phases of these elements, in the same method. Most of those were relaxed by a learned potential and then loosely by DFT, which in a few left the potential's cell as it was.", "A label such as Rb1 counts that element's sites, in the structure's order.", "The formation energy is relative to bcc Rb, double hcp La, fcc Ce and orthorhombic S₈.", "Our list of phases has no other structure of this formula, so none was compared.", "r²SCAN leaves the 4f electron of trivalent Ce at the Fermi level, which can make an insulator a metal. A partly filled 4f shell has several states in r²SCAN, and a calculation can end in one that is up to 0.1 eV per atom above the lowest.", "r²SCAN+rVV10 can choose the wrong magnetic order, or give one to a crystal that really has none.", "The moment on Ce is the spin alone, without the orbital moment, which opposes the spin and is usually larger."], "caution": "Some of these results are doubtful; see the notes after them.", "structure": {"cell": {"a": 8.566, "c": 22.802}, "sites": [["Rb", "3a", 0, 0, 0], ["Rb", "9e", 0.5, 0, 0], ["La", "9d", 0.5, 0, 0.5], ["Ce", "3b", 0, 0, 0.5], ["S", "6c", 0, 0, 0.2337], ["S", "18h", 0.1654, 0.8346, 0.5667]], "relaxed_in": "r²SCAN+rVV10", "before_relaxation": {"source": "a calculated one from the Alexandria database", "space_group": "R-3m", "cell": {"a": 8.62, "c": 23.037}, "sites": [["Rb", "3a", 0, 0, 0], ["Rb", "9e", 0.5, 0, 0], ["La", "9d", 0.5, 0, 0.5], ["Ce", "3b", 0, 0, 0.5], ["S", "6c", 0, 0, 0.2326], ["S", "18h", 0.1652, 0.8348, 0.5656]]}}, "values": {"formation_energy_eV_per_atom": -2.174, "energy_above_hull_meV_per_atom": 0, "cohesive_energy_eV_per_atom": 4.99, "band_gap_eV": 0.91, "density_g_per_cm3": 3.97, "volume_Å3_per_atom": 30.19, "magnetic_order": "ferromagnetic", "kind_of_order_is_decided_in_this_method": false, "net_moment_μB_per_formula_unit": 1.0, "dimensions_of_bonding": 3, "is_polar": false, "nearest_neighbours_Å": {"Ce–S": 2.89, "La–S": 2.91, "Rb–S": 3.36}, "neighbours": {"Rb1": "6 S at 3.38 Å [RbS₆ octahedron, angles 79 to 101°]", "Rb2": "6 S at 3.36 Å [RbS₆ octahedron, angles 79 to 101°]", "La": "6 S at 2.91 Å [LaS₆ octahedron, angles 84 to 96°]", "Ce": "6 S at 2.89 Å [CeS₆ octahedron, angles 85 to 95°]", "S1": "3 La at 2.91 Å and 3 Rb at 3.36 Å", "S2": "1 Ce at 2.89 Å, 2 La at 2.91 Å and 3 Rb (2 at 3.36 and 1 at 3.38 Å)"}, "lowest_mixture_of_other_formulas": [{"formula": "RbLaS2", "space_group": "R-3m", "share_of_atoms": 0.75, "formation_energy_eV_per_atom": -2.191, "structure_is_from": "the Materials Project"}, {"formula": "RbCeS2", "space_group": "R-3m", "share_of_atoms": 0.25, "formation_energy_eV_per_atom": -2.128, "structure_is_from": "the Materials Project"}], "energy_above_that_mixture_meV_per_atom": 0}, "notes_on_the_results": {"notes": ["Through its 6 S, La shares edges with 4 La and 2 Ce. Through its 6 S, Ce shares edges with 6 La. That count leaves out Rb.", "The magnetic order is undecided, since the lowest states are too close to rank with confidence. The spins lie 8.6 Å or more apart and hardly couple, so they would be paramagnetic at all but the lowest temperatures.", "Whether the band gap is direct is left open, since the calculated cell is nearly 4 copies of a smaller one, whose bands it folds together.", "Beside the open 4f shell of trivalent Ce, the gap in r²SCAN+rVV10 usually opens at the 4f levels, and one of this size was typically a third of HSE06's in our tests."]}, "run_times": {"relaxation_and_ground_state": ["The learned potential PET-MAD, first guess at the structure, which DFT may not use (16 atoms): 11 s on 4 vCPUs (Intel Xeon).", "r²SCAN+rVV10 single point, 2 runs (16 atoms): 15 s (3×3×3 k-mesh, light settings) and 23 s (25 k-points, spin-polarised) on 4 vCPUs (Intel Xeon).", "r²SCAN+rVV10 single point, 2 runs (32 atoms, spin-polarised): 9 s (16 k-points, light settings) and 37 s (54 k-points) on 16 vCPUs (AMD EPYC).", "r²SCAN+rVV10 relaxation (16 atoms, 50 k-points, spin-polarised, 5 steps): 76 s on 16 vCPUs (AMD EPYC).", "r²SCAN+rVV10 single point, 4 runs (spin-polarised): from 17 s (32 atoms, 16 k-points, light settings) to 44 s (16 atoms, 128 k-points) on 16 vCPUs, summing to 1.7 min.", "r²SCAN+rVV10 single point, 2 runs (16 atoms, spin-polarised, light settings): 54 s (3×3×3 k-mesh) and 68 s (32 k-points) on 4 vCPUs (Intel Xeon).", "r²SCAN+rVV10 single point with band energies, 2 runs (16 atoms, 108 k-points, spin-polarised): 30 s (bands at 3 k-points) and 43 s (bands at 50 k-points) on 16 vCPUs (AMD EPYC).", "Together these used 90 vCPU-minutes."]}}